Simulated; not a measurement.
{"film": "amorphous In–Ga oxide (In:Ga = 3:1)", "defect": "one added H", "method": "Plane-wave PAW DFT in VASP 6.6.1, with the potentials In_d, Ga_d_GW, Zn, O and H, at 450 eV, in a periodic amorphous cell of about 72 metal atoms, made self-consistent at the one k-point (¼, ¼, ¼). Each run begins with a rough one in PBEsol, which in a charged cell gives a BRMIX warning, as it starts from neutral atoms. Every run is a single point at a structure that r²SCAN relaxed in our DFT code, in a cell that a learned potential had quenched. A defect's structure is a minimum from a search about one site. It needn't be the lowest there, nor its charge the stable one. The cell has one defect for about 100 O, and a uniform background cancels any charge. Its O are matched to the perfect film's by the least movement, which also names any vacant site, and a distance from the defect is from the nearest of that site and its H. r²SCAN and LAK are meta-GGAs, and HSE06 is a screened hybrid. A shift is a core electron's binding energy, as XPS sees it, less its element's mean in the perfect cell. An initial-state shift has no hole, and is that of the depth of r²SCAN's 1s level, for the metals too. A shift with the hole comes from the cost in total energy of taking an electron from one atom's O 1s, In 3d, Ga 2p or Zn 2p shell and out of the cell, while the valence electrons relax, without spin, and the atoms and the other core electrons are held. That cost less the 1s level's depth is set against its mean over eight O, or two atoms of that metal, drawn at random from the perfect cell, and the difference is added to the initial-state shift. A defect's cell is aligned with the perfect one on the levels of the half of the atoms that lie furthest from the defect. The atoms described are any hydroxyl's O, the nearest metal to any H on metal and, where electrons are trapped, the nearby metal or pair of metals whose spheres gain most s electrons in r²SCAN. Beside an H, those must also match the metals that hold the electrons in our DFT code. If that leaves no O or no metal, the most changed one is added, which is that within 4 Å whose 1s level the defect moves most, up or down. In, Ga and Zn count as bonded to O within 2.65, 2.35 and 2.5 Å, and to H within 2.45, 2.2 and 2.25, and H to O within 1.3.", "film's_making": "The film is modelled by 8 cubic, periodic and stoichiometric cells of 180 atoms, with no surface and no hydrogen of their own. A learned potential cooled each from a melt, at 10 K/ps from 1,900 to 700 K, at no pressure. r²SCAN relaxed the cells to zero pressure, though a cube keeps a shear stress of about 1 GPa, and aged them: it put a vacancy (neutral, and +2) or a proton at each O, or a hydride beside each metal atom, relaxed, undid that and relaxed again, and kept any form that was over 0.04 eV lower with no O–O or metal–metal bond. A wider search can still find lower ones. A sputtered or ALD film isn't made so, and its structure may differ.", "known_errors": "An initial-state shift can have the wrong sign beside a defect: in our first 450 or so defects, r²SCAN's hole added 0.4 to 1.0 eV at a hydroxyl, and took 0.3 to 1.0 eV from a metal with trapped electrons, 0.2 ± 0.1 from a hydride's metal and 0.1 ± 0.2 from an O beside a vacancy. Beside a charged defect that was alone, with no free carriers, the shifts would be roughly 0.2 eV higher for each positive charge and lower for each negative one, which can be 100% of them, and that isn't added. The few drawn atoms leave the zero of the shifts with a hole unsure by about 0.04 eV, or 8% of a shift of 0.5 eV. In five defects' cells, a cutoff of 600 eV or four k-points moved r²SCAN's shifts by at most 0.01 eV, or 2% of their mean size. Between gases, such shifts were within about 5% of those of PySCF with all electrons, though each metal had only two or three gases. No larger cell was tried, and no second code has repeated a film.", "lab_check": "Against hydroxyls' measured O 1s shifts in eight crystalline hydroxides and oxyhydroxides, r²SCAN's were 14% (0.16 eV) off on average, mostly too small, which passes our bar of 25%. LAK's and HSE06's were 12% off. In amorphous InGaZnO₄, ZnGa₂O₄ and ZnAl₂O₄, seven separations of O 1s from a metal's line, less the same in that metal's own oxide, were 92% (0.23 eV) off in r²SCAN, which misses that bar, though the sources themselves scatter by 0.1 to 0.3 eV. The shifts of metal–metal bonds in GaSe and InSe had the right sign and were 33% too small, but are too few for a test. No shift at a vacancy or a hydride was checked.", "series": "XPS shifts: added H atoms in amorphous In–Ga oxide (In:Ga = 3:1)", "cell": {"name": "cell 6, site 151", "atoms_with_no_defect": "In54 Ga18 O108", "side_Å": 13.28, "film's_density_g/cm³": 6.51}, "charge": "−1", "hydrogen_is": "a hydroxyl", "atoms_within_4_Å_of_the_defect_or_described_below,_by_their_numbers_in_this_cell,_xyz_in_Å": "H 180: 0.00 0.00 0.00; O 84: 1.01 -0.02 0.09; O 156: -1.50 0.29 0.17; Ga 58: 1.46 1.16 -1.39; In 46: 1.01 -2.12 0.61; O 151: -0.12 2.15 -1.30; Ga 62: -1.70 -0.25 1.92; O 166: -0.20 -1.38 2.22; In 33: -0.78 2.40 0.70; O 152: 0.39 -2.29 -1.36; O 107: 1.46 -0.02 -2.88; O 159: -1.35 1.45 2.58; In 16: -3.19 0.42 -1.12; O 120: -2.22 -0.55 -2.70; In 43: -1.62 -2.51 -2.02; In 9: 2.97 2.21 0.46; O 100: 1.43 2.99 1.79; O 144: 3.40 0.44 1.71; In 0: 2.13 -2.07 -2.50; O 77: -2.98 -2.57 -0.38", "about_this_form": ["A wider search in r²SCAN has since found a lower form at this site and charge.", "In r²SCAN this form's highest filled level lies over the conduction edge or within 0.3 eV of it, so in a larger cell the band may take its electrons.", "Its H is bonded as at charge +1, and metals nearby trap the two further electrons. Except in Ga-rich films with no In, such forms nearly always lie over their site's form at +1 in HSE06, even with the Fermi level at the conduction edge."], "atoms": [{"line": "O 1s of atom 84", "is": "a hydroxyl's O", "neighbours_(and_how_many_O_each_metal_has)": "Ga at 1.95 Å (3 O), In at 2.16 Å (5 O); H at 1.015 Å", "from_the_defect_Å": 1.02, "in_the_perfect_film": "Ga at 1.90 Å (6 O), In at 2.15 Å (5 O), In at 2.29 Å (6 O)", "moved_from_there_Å": 0.65, "initial-state_shift_in_r²SCAN_eV": -0.07, "of_which_the_change_from_the_perfect_film_eV": 0.45, "shift_with_the_hole_eV": {"r²SCAN": 0.39, "LAK": 0.45, "HSE06": 0.32}}, {"line": "Ga 2p of atom 58", "is": "a metal with a share of the trapped electrons", "neighbours": "O at 1.88, 1.90 and 1.95 Å; nearest metal In at 2.61 Å", "from_the_defect_Å": 2.33, "in_the_perfect_film": "O at 1.90, 1.91, 2.04, 2.06, 2.08 and 2.16 Å; nearest metal In at 3.07 Å", "moved_from_there_Å": 1.58, "s_electrons_gained_in_r²SCAN": 0.17, "initial-state_shift_in_r²SCAN_eV": 0.08, "of_which_the_change_from_the_perfect_film_eV": 0.37, "shift_with_the_hole_eV": {"r²SCAN": -0.55, "LAK": -0.59, "HSE06": -0.6}}, {"line": "In 3d of atom 9", "is": "a metal with a share of the trapped electrons", "neighbours": "O at 2.12, 2.15, 2.18, 2.22 and 2.61 Å; nearest metal Ga at 2.61 Å", "from_the_defect_Å": 3.73, "in_the_perfect_film": "O at 2.09, 2.12, 2.14, 2.15 and 2.23 Å; nearest metal Ga at 3.30 Å", "moved_from_there_Å": 0.38, "s_electrons_gained_in_r²SCAN": 0.11, "initial-state_shift_in_r²SCAN_eV": -0.15, "of_which_the_change_from_the_perfect_film_eV": -0.12, "shift_with_the_hole_eV": {"r²SCAN": -0.6, "LAK": -0.64, "HSE06": -0.71}}], "other_atoms_within_4_Å": {"columns": "the atom (and its neighbours), its distance from the defect in Å, its initial-state shift in r²SCAN, and the change in that from the perfect film, in eV", "rows": ["O 156 (In2Ga, was In2Ga2) 1.54 -0.38 -0.16", "In 46 (5 O, was 6 O) 2.43 -0.06 -0.09", "O 151 (In2Ga) 2.52 -0.17 0.26", "Ga 62 (4 O) 2.58 -0.07 0.02", "O 166 (In2Ga) 2.62 0.14 0.00", "In 33 (6 O) 2.62 0.07 0.20", "O 152 (In3, was In3Ga) 2.69 -0.69 -0.68", "O 107 (In3Ga) 3.22 0.60 0.57", "O 159 (In2Ga) 3.25 0.03 0.02", "In 16 (5 O) 3.41 -0.03 -0.28", "O 120 (In4, was In3Ga) 3.54 -0.11 -0.09", "In 43 (6 O) 3.61 -0.65 -0.33", "O 100 (In2Ga2) 3.77 0.38 -0.11", "O 144 (In4) 3.83 0.01 0.10", "In 0 (5 O) 3.89 0.24 -0.12", "O 77 (In2Ga) 3.95 0.07 -0.13"]}, "initial-state_shifts_in_r²SCAN_of_the_cell's_107_O_other_than_a_hydroxyl's": {"mean_change_from_the_perfect_film_of_the_10_within_4_Å_eV": -0.02, "greatest_eV": {"here": 0.86, "at_the_same_sites_in_the_perfect_film": 0.85}, "number_over_+0.8_eV": {"here": 1, "at_the_same_sites_in_the_perfect_film": 3}}, "rough_addition_to_the_shifts_beside_the_defect_if_it_were_alone,_with_no_background_or_free_carriers,_as_a_point_charge_in_the_film's_calculated_static_permittivity_eV": -0.17, "mean_seconds_for_one_hole_on_16_vCPUs,_with_the_last_two_starting_from_r²SCAN's_orbitals": {"the start in PBEsol": 239, "r²SCAN": 366, "LAK": 558, "HSE06": 2200}, "run_times": ["r²SCAN ground state, with core levels and field gradients, in VASP, 2 runs (180 to 181 atoms): 755 to 853 s each on 16 vCPUs (AMD EPYC).", "single points with a core hole in r²SCAN, then LAK, then HSE06, in VASP, 3 runs (181 atoms): 2,802 to 4,088 s each on 16 vCPUs (AMD EPYC, Intel Xeon).", "LAK ground state, with core levels and field gradients, in VASP (181 atoms): 614 s on 16 vCPUs (AMD EPYC).", "HSE06 ground state, with core levels and field gradients, in VASP (181 atoms): 3,883 s on 16 vCPUs (AMD EPYC)."]}